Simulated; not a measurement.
{"material": "amorphous Hf₈₀Al₁₁Zr₉ oxynitride with 19% N", "nominal_atomic_percent": {"Al": 3.96, "Hf": 28.82, "N": 12.16, "O": 51.82, "Zr": 3.24}, "how_its_cells_were_made": "The learned potential PET-MAD-S 1.6 cooled 6 melts of about 99 atoms (starting temperature 4400 to 4500 K) at 97 to 290 K/ps, with its pressure corrected to DFT's, to 45% of their starting temperature, and then to 300 K in a few ps. VASP, in r²SCAN+rVV10 without spin, then relaxed each glass's atoms and volume at 0 K. Springs kept the hot anions from pairing. So fast a quench leaves more disorder than a real glass has, and the composition may really crystallise or unmix.", "cell": "Number 5 of 6. One cell's values scatter about the glass's.", "atoms_in_the_cell": {"Al": 4, "Hf": 29, "N": 12, "O": 52, "Zr": 3}, "structure": {"method": "A learned potential's quench, last relaxed in r²SCAN+rVV10 by our DFT code.", "cubic_cell_side_angstrom": 10.753, "positions_angstrom": {"Al": [[8.34, 4.04, 9.12], [2.62, 6.51, 0.08], [2.24, 1.03, 4.0], [9.43, 4.5, 4.43]], "Hf": [[9.52, 8.86, 7.51], [10.38, 1.94, 1.91], [9.45, 7.67, 2.38], [1.46, 0.25, 7.36], [6.77, 1.58, 0.3], [9.87, 9.87, 10.51], [6.52, 9.53, 3.08], [5.44, 4.36, 9.74], [6.9, 4.04, 6.54], [2.21, 5.76, 3.93], [4.61, 7.51, 4.92], [9.18, 1.25, 8.34], [10.57, 5.8, 6.87], [7.87, 7.02, 5.05], [1.67, 3.17, 6.22], [3.89, 9.45, 10.34], [6.99, 9.23, 10.41], [10.07, 6.76, 9.84], [2.76, 2.07, 0.85], [7.83, 4.61, 1.56], [2.35, 7.6, 7.6], [5.33, 0.65, 5.49], [6.18, 7.08, 7.81], [0.41, 5.1, 1.58], [7.56, 2.02, 3.53], [4.59, 3.5, 3.74], [4.28, 1.52, 8.62], [0.66, 3.6, 9.31], [1.12, 8.52, 4.88]], "N": [[8.7, 8.32, 9.41], [9.78, 5.1, 8.69], [9.41, 5.93, 0.94], [2.89, 7.66, 3.95], [6.82, 5.29, 8.42], [8.16, 0.34, 10.06], [0.31, 7.49, 8.1], [8.24, 8.72, 3.88], [7.12, 0.32, 4.55], [2.92, 10.74, 0.89], [7.19, 3.67, 10.56], [10.64, 10.42, 8.71]], "O": [[8.36, 2.36, 1.6], [9.89, 7.58, 5.7], [0.25, 4.4, 5.27], [1.55, 1.86, 2.64], [8.7, 5.35, 6.05], [8.0, 2.88, 7.74], [8.64, 10.71, 6.85], [8.51, 5.88, 3.48], [3.92, 1.48, 4.21], [6.06, 7.48, 3.49], [9.51, 1.14, 3.58], [3.08, 8.01, 1.08], [2.85, 7.73, 9.49], [8.27, 3.27, 4.92], [2.35, 9.24, 6.53], [6.18, 6.0, 5.78], [5.12, 3.35, 8.0], [4.38, 5.59, 3.59], [3.02, 10.52, 8.79], [0.16, 8.25, 0.69], [0.13, 0.16, 1.14], [5.06, 9.48, 4.69], [2.44, 2.53, 9.64], [7.58, 8.1, 6.82], [0.08, 9.93, 6.02], [6.46, 3.65, 2.84], [6.48, 0.65, 2.04], [10.02, 3.87, 2.8], [2.96, 1.78, 7.1], [8.28, 9.0, 1.28], [1.49, 4.61, 7.67], [2.37, 5.66, 1.85], [9.64, 2.73, 9.78], [3.84, 3.19, 2.0], [1.24, 1.38, 5.39], [4.2, 5.71, 10.68], [4.86, 2.4, 10.47], [1.61, 6.63, 5.87], [5.56, 8.75, 1.24], [5.52, 10.74, 10.13], [0.35, 6.4, 3.22], [5.61, 8.21, 9.34], [4.3, 7.23, 6.96], [5.49, 0.55, 7.39], [5.82, 2.73, 5.29], [0.82, 3.23, 0.71], [2.1, 10.08, 3.76], [10.71, 9.03, 3.27], [6.48, 5.98, 1.19], [2.91, 4.02, 4.89], [0.32, 2.16, 7.7], [1.14, 5.63, 10.36]], "Zr": [[9.13, 10.35, 4.8], [4.84, 6.78, 1.83], [1.71, 9.44, 1.87]]}}, "density": {"method": "The volume that VASP's r²SCAN+rVV10 gave after the learned potential's quench.", "known_error": "It was 4% from the measured density (root mean square) in 45 oxide glasses and dense films.", "g_per_cm3": 8.76}, "thermal_conductivity": {"method": "Calculated by the harmonic theory of Allen and Feldman, in r²SCAN+rVV10 without spin, by our plane-wave PAW DFT code. That relaxed the cell's atoms again at its volume, to 0.003 eV/Å, and found its force constants by perturbation theory, at 500 eV and Γ. They were interpolated to 4×4×4 wavevectors, with the long-ranged forces of the Born charges. A mode's diffusivity sums its couplings to the others by the heat flux, and we gave that sum's delta function a Gaussian's standard deviation of 1.2 meV, which is four spacings of the lower half of the modes. The modes have Bose–Einstein statistics, and the structure is frozen at every temperature. Anharmonicity, the long free paths of sound waves, any electrons' heat and a film's interfaces are left out.", "known_error": "It usually reads low, and it failed its check on films. For about 55 bulk oxide glasses at room temperature, it gave a median 0.8 of the measured value, and 0.65 to 1.1 for eight in ten. About a quarter of those were measured as diffusivities, which we multiplied by our own heat capacities. For 19 oxide and nitride films the median was 0.8 too, but that range was 0.5 to 1.6, and it predicted the changes between one laboratory's films no better than assuming none. In–Zn and In–Ga–Zn oxides read 0.45 to 0.75, and no oxide of Hf or Zr could be checked. Other temperatures are nearly unchecked, and the cold values can be much lower still, as Si₃N₄'s was at 100 K.", "at_300_k_w_per_m_k": 0.829, "along_x_y_and_z_at_300_k_w_per_m_k": [0.828, 0.852, 0.808], "by_temperature_w_per_m_k": {"100 K": 0.396, "150 K": 0.552, "200 K": 0.673, "250 K": 0.764, "300 K": 0.829, "400 K": 0.912, "500 K": 0.959, "600 K": 0.987}}, "dielectric_response": {"method": "Perturbation theory in r²SCAN+rVV10 by our DFT code, on a shifted 2×2×2 mesh, with the ions' part from the harmonic modes at Γ. One soft mode can dominate that part in a cell.", "known_error": "These weren't themselves checked against measurements. In 356 oxide cells both constants were a median 2% above those of a method in VASP, whose static constant erred by about 25% against measured oxides. That one was 1.6 to 1.8 times too high for five of nine films with much La or Zr, and only 0.4 to 0.6 of the four highest measured constants, those of Nb₂O₅, SrTa₂O₆, LaLuO₃ and a bismuth borate.", "electronic_dielectric_constant": 4.79, "static_dielectric_constant": 21.0, "mean_born_charges_e": {"Al": 3.05, "Hf": 4.84, "N": -3.09, "O": -2.52, "Zr": 5.1}}, "notes_on_the_results": {"remarks": ["1 of the 6 melts showed Bragg peaks at first, and ended amorphous only when cooled again, faster."]}, "run_times": ["r²SCAN+rVV10 relaxation, perturbation theory with a field and Allen–Feldman sums in our DFT code (100 atoms): 936 s on 16 vCPUs (AMD EPYC)."]}